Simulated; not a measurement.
{"formula": "BiO(IO3)", "space_group": "Pca2_1", "property": "relaxed structure and ground state", "method": {"name": "AM05", "program": "VASP 6.6.1", "in_general": "The crystal is relaxed with density functional theory in VASP, a plane-wave PAW code, using AM05, a GGA functional, with spin. DFT starts from a learned potential's guess (PET-MAD or PET-OMat) where that lies near the starting structure, and from the starting structure too where the guess goes far. A few collinear magnetic orders are tried wherever a moment survives, and the relaxation keeps the starting symmetry unless such an order lowers it. All this is at 0 K, for perfectly ordered crystals, without zero-point energy, spin–orbit coupling, a Hubbard U or long-range dispersion forces. VASP gives the energies, forces and stresses, and our own optimiser moves the atoms and the cell, with the stress corrected for the finite cutoff.", "caveats": ["Spin–orbit coupling, which is left out, may narrow this gap. In our tests on 266 insulators with bismuth, pooled over methods from PBE and r²SCAN to hybrids and G₀W₀, it took 0.45 eV off the gap in the median, and up to 1.7."]}, "values": {"volume_Å3_per_atom": 14.89, "density_g_per_cm3": 7.43, "band_gap_eV": 2.41, "least_direct_gap_eV": 2.65, "magnetic_order": "none"}, "structure": {"cell": {"a": 5.628, "b": 11.12, "c": 5.712}, "sites": [["Bi", "4a", 0.0172, 0.1097, 0], ["I", "4a", 0.0012, 0.3676, 0.4722], ["O", "4a", 0.1224, 0.2201, 0.3807], ["O", "4a", 0.1583, 0.7033, 0.2189], ["O", "4a", 0.241, 0.0004, 0.7366], ["O", "4a", 0.2469, 0.4335, 0.1337]], "relaxed_in": "AM05", "starting_structure": "a measured one from the Crystallography Open Database", "before_relaxation": {"space_group": "Pca2_1", "cell": {"a": 5.658, "b": 11.039, "c": 5.748}, "sites": [["Bi", "4a", 0.0209, 0.1104, 0], ["I", "4a", 0.0023, 0.3671, 0.4755], ["O", "4a", 0.1206, 0.2196, 0.3801], ["O", "4a", 0.152, 0.7021, 0.2179], ["O", "4a", 0.2336, 0.0032, 0.7279], ["O", "4a", 0.2474, 0.4328, 0.1276]]}}, "measured": ["Measured at an unlisted temperature: a = 5.658 Å, b = 11.039 Å and c = 5.748 Å (Nguyen et al., Journal of the American Chemical Society, 2011; COD 4106584). The relaxed volume is 0.4% smaller. In the measured cell, the relaxed fractional coordinates put every atom within 0.07 Å of its measured place."], "notes_on_the_results": {"notes": ["Relaxed BiO(IO₃): space group Pca2_1, 24 atoms in the primitive cell, 14.89 Å³ per atom, 7.43 g/cm³", "Neighbours: Bi has 7 O at 2.27 to 2.81 Å [1 more O at 3.16 Å]. I has 5 O (3 at 1.84 to 1.85 and 2 at 2.49 to 2.54 Å) [IO₃ trigonal pyramid]. O1 has 1 I at 1.85 Å and 2 Bi at 2.47 and 2.57 Å. O2 has 1 I at 1.85 Å and 1 Bi at 2.81 Å (I–O–Bi 126°). O3 has 4 Bi at 2.27 to 2.49 Å. O4 has 2 I at 1.84 and 2.49 Å (134° apart). The shortest Bi–Bi distance is 3.72 Å.", "The strongest bonds, judged by their lengths, form layers, and the shortest contact between those is I–O at 2.77 Å.", "Elemental O couldn't be calculated in AM05, so there is no formation energy.", "Magnetism: no moments survive from a start with parallel spins.", "Band gap (AM05): 2.41 eV, indirect, from a point near k = (0.39, 0.44, 0) to the zone-boundary point k = (0, 0.5, 0). The least direct gap is 2.65 eV, at a point near k = (0.06, 0.5, 0). Spin–orbit coupling, which is left out, may narrow this gap. In our tests on 266 insulators with bismuth, pooled over methods from PBE and r²SCAN to hybrids and G₀W₀, it took 0.45 eV off the gap in the median, and up to 1.7. Here k is in the reciprocal axes of the conventional cell."]}, "run_times": {"this_calculation": ["VASP, AM05 single point (24 atoms, 18 k-points, spin-polarised, light settings): 2.4 min on 32 vCPUs (AMD EPYC).", "The learned potential PET-OMat, finite-difference Hessian to precondition DFT's relaxation, 2 runs (24 atoms): 11 to 13 s each on 4 vCPUs (AMD EPYC).", "VASP, AM05 relaxation, 2 runs (24 atoms): 8.7 min (18 k-points, 5 steps) and 10 min (64 k-points, 3 steps) on 32 vCPUs (AMD EPYC).", "VASP, AM05 single point with band energies (24 atoms, 24 k-points, bands at 129 k-points): 9.5 min on 32 vCPUs (AMD EPYC).", "Together these used 16 vCPU-hours."]}}